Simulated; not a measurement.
{"step": "Si3H8* → SiH3SiH2* + SiH3*", "covered_by": "CH3O*, 12 in the cell, or 7.9 a nm²", "face": "TaSi₂(10-12)", "about": "Part of a network of reactions for the thermal atomic layer deposition of TaSi2 on itself. The slab was cut from the crystal at rev-vdW-DF2's lattice (a = 4.800, c = 6.586 Å), and is 7.6 Å thick, with its lowest 52% of atoms held and Si outermost. In rev-vdW-DF2 it had the lowest surface energy of 24 endings of 6 low-index faces that aren't polar, each in its smallest cell, at chemical potentials midway between those of the film's equilibria with its two neighbouring solids. In rev-vdW-DF2's tests of this slab with Cl, CO and an adatom, a finer k-mesh than the energies' moved an energy of adsorption by up to 0.009 eV (0.6%), a wider cell (where the site was the same) by 0.01 eV (0.7%), and more held layers by 0.06 eV (3.8%), where the percentages are of those energies' mean size.", "method": "Plane-wave PAW DFT in our DFT code. rev-vdW-DF2 made the structures and vibrations, from starts that learned potentials proposed, and r²SCAN+rVV10, optB88-vdW and RPBE are single points on those structures. optB88-vdW is close kin to rev-vdW-DF2, so their agreement shows little. RPBE has no dispersion, so it binds large fragments too weakly, to the slab and to each other. A star marks what is adsorbed. Energies are electronic, with no zero-point energy unless they say so. PET-MAD ran with D3 dispersion. The slab is Ta27Si60, with its lowest 45 atoms held, in a cell of 1.53 nm² by 27.5 Å, with a dipole correction. Its k-mesh is 2×2 shifted for structures and 3×3 shifted for energies, which are extrapolated from a Gaussian smearing of 0.2 eV. Each energy had a search for lower electronic states. rev-vdW-DF2's also tested for a magnet, and the other methods have spin only where it found one. In a bond or a structure the slab's atoms are marked (s) and the layer's (l), and z is from the slab's highest atom under the layer alone. Atoms count as bonded within 1.22 times the sum of their covalent radii plus 0.1 Å, and hollows of different stacking aren't told apart. Wavenumbers are with the slab held still, so by the reduced mass the stretch of a bond to one of its atoms is too low, by up to about half where that atom is much the lighter. The layer is held still too, so the stretch of a heavy atom's bond to one of its light atoms can be several times too low. The layer's copies are spectators, and whatever the equation names is added to them. Every structure has that same count, which stay whole on the slab but are arranged anew, and its energy is taken against the layer alone, as its own search arranged it, which needn't be the lowest way. What is added can squeeze the spectators into the rest of a small cell, which can cost more than on a wide face at this coverage. Only a metal atom that is added, bare or in a complex, may bond to spectators, and not if one of its ligands is their like. Any other bond to one counts as another species, and so as another step. Whether such a layer would form, or last at a process's temperature, isn't tested here. Each reactant and product is at its lowest found, in a cell of its own with the whole layer. But Si3H8* was sought by landing the free molecule, so a lower form may lie behind a barrier. A path may pass through such a form, and the values still count from the given one.", "the_layer_alone_in_rev-vdW-DF2": {"copies_by_their_bonds": {"O to 1 Si and 1 Ta": 7, "O to 1 Si": 5}, "it_rebuilds_the_face": "It moves atoms of the slab by up to about 1.5 Å."}, "search": "The learned potential PET-MAD began 18 scans and 40 guesses with the bonds half made, tried tops in 112 further arrangements of the spectators, and refined the lowest. DFT tried 2 of its lowest paths, and a lower one may exist. Moves between sites, of the spectators too, are taken to be faster than the step.", "known_errors": ["Against 15 barriers of small molecules on Ru, Rh, Ir and NiAl, derived from measurements (three are those of functionals that match molecular beams, one of them RPBE), the mean absolute error was 0.41 eV (46% of the mean size) in rev-vdW-DF2, 0.50 (55%) in r²SCAN+rVV10, 0.35 (39%) in optB88-vdW and 0.16 (18%) in RPBE. On average rev-vdW-DF2 put the 7 from the gas 0.56 eV (77%) too low, the 5 splittings on the surface 0.29 eV (31%) too low and the 3 recombinations 0.28 eV (22%) too high. In rev-vdW-DF2, 29 differences between them of over 0.2 eV (0.87 on average) were 58% off, and 86% had the right sign. So rev-vdW-DF2 missed our pass mark (0.2 eV and 25%, with differences under 50% off and 85% right in sign). RPBE met it. Trends between faces are barely tested. No measured case had a halogen, a precursor or a large ligand, or was on Mo or a silicide.", "That check is of clean faces. Among spectators only two values were checked, water's binding among O on Ru and CO's barrier to burning among O on Rh (with 0.44 of a layer, against the measured 0.5), and the mean absolute error was 0.18 eV (20% of the mean size) in rev-vdW-DF2, 0.33 (37%) in r²SCAN+rVV10, 0.18 (21%) in optB88-vdW and 0.27 (30%) in RPBE. These are too few for a pass.", "A lower arrangement may exist. A fragment that is no step's reactant has seldom had such a start.", "Of 161 random states and tops on covered faces, a search twice as long from another seed found one lower by over 0.1 eV for 29 (18%), by 1.12 eV at most, and only a higher one for 25. It found one for 1 of the 2 that had none.", "In 14 random cases with no spin in the narrower cells, VASP's r²SCAN+rVV10 gave the saddles' heights over their two ends within 0.008 eV of this program's on average (1.0% of their mean size), and 0.04 eV at worst."], "outcome": "On the lowest proposed path DFT couldn't converge this step's saddle, so the barrier is only an estimate, which may be too high or too low. The top is no stationary point: DFT relaxed it with its reacting coordinates held where PET-MAD's path was highest, and with springs on any other bond within the adsorbate that was about to part. ", "entrance": {"about": "A rough estimate of what it costs to get through the layer. PET-MAD pressed the molecule through the layer onto the slab and lifted it off in several ways, and DFT relaxed only the highest point of the lowest one or two, with the height of its centre held and springs that keep its bonds from stretching far, which can raise it. A point whose layer then moved by over 0.8 Å is passed over, so the easiest way in may be lower. It lay 2.8 Å from the slab. That is no saddle, it includes any rearranging of the layer, and the factor has no entropy. In rev-vdW-DF2 it takes 0.5 eV/Å to hold it there, so it's on a steep slope, and the top lies elsewhere. The layer moved by up to 0.8 Å in that relaxation, so a point further in may lie higher.", "above_the_free_molecule_eV": {"rev-vdW-DF2": 2.13, "r²SCAN+rVV10": 2.11, "optB88-vdW": 2.0, "RPBE": 3.65, "range": "1.65 eV, 67% of their mean size (0.13 eV without RPBE)", "signs": "agree"}, "°C": [200, 300, 400], "log10_Boltzmann_factor": {"rev-vdW-DF2": [-22.7, -18.7, -15.9], "r²SCAN+rVV10": [-22.4, -18.5, -15.8], "optB88-vdW": [-21.3, -17.6, -15.0], "RPBE": [-38.9, -32.1, -27.3], "range": [17.6, 14.5, 12.3], "range_without_RPBE": [1.4, 1.1, 0.9]}}, "in_rev-vdW-DF2": {"apart": {"SiH3SiH2*": "Si to 2 Si and 2 Ta; H to 1 Si and 1 Ta; H to 1 Ta", "SiH3*": "Si to 1 Si"}, "at_the_top": {"bonds_to_the_slab_Å": {"Si1–Si(s)": [2.46], "Si1–Ta(s)": [2.52, 2.57], "H2–Ta(s)": [1.86], "H3–Ta(s)": [1.84], "Si5–Si(s)": [2.73]}, "own_bonds_Å": {"Si1–H2": 1.77, "Si1–H3": 1.77, "Si1–H4": 1.49, "Si1–Si5": 2.58, "Si5–H6": 1.51, "Si5–H7": 1.5, "Si5–Si8": 2.38, "Si8–H9": 1.5, "Si8–H10": 1.5, "Si8–H11": 1.5}, "bader_charge_e": -0.7, "bader_charges_e": {"Si1": 1.08, "Si5": 1.15, "Si8": 1.86}, "work_function_eV": {"the_layer_alone": 3.07, "with_it": 3.42}, "wavenumbers_cm-1": "79i 59 111 119 153 195 205 230 313 345 405 453 460 503 524 599 690 745 768 808 847 865 920 924 937 1599 1640 2050 2104 2119 2124 2127 2158", "to_the_nearest_spectators_Å": ["H3–O(l) 2.15", "Si5–H(l) 2.61", "Si8–H(l) 2.75"]}}, "notes": ["In rev-vdW-DF2 the reactant's state has a rearranged layer and slab, which by themselves lie 0.90 eV below those against which the top is taken. The path wasn't joined to it, so no energy or rate is taken from that state.", "On the clean face, the Si–Si distance is already 3.20 Å in the minimum before the saddle, which is past what counts as a bond. ", "Where a top lies below the reactants or the products, the barrier is only the rise to the higher of those."], "doubts": ["Some of these results are doubtful; see the notes after them."], "notes_on_the_results": {"doubts": ["SiH3SiH2*, with the layer, moves an atom of the slab by about 1.07 Å, so it doesn't simply lie on the face as that was cut.", "In rev-vdW-DF2 2 of 6 starts of SiH3SiH2* didn't stay as they were. The lowest of those became SiH2SiH* + 2 H*, 0.02 eV below the given state, which may be short-lived.", "SiH3*, with the layer, moves an atom of the slab by about 1.44 Å, so it doesn't simply lie on the face as that was cut.", "The top, with the layer, moves an atom of the slab by about 1.27 Å, so it doesn't simply lie on the face as that was cut.", "Another path has a saddle in rev-vdW-DF2, at +0.71 eV from this top."]}, "run_times": ["a search for a fragment's layers with the learned potential PET-MAD (197 atoms): 11,168 s on 16 vCPUs (AMD EPYC).", "anneals by molecular dynamics, and relaxations with a learned potential, and not DFT (147 atoms): 72 s on one shared H100.", "relaxations with a learned potential, and not DFT (147 atoms): 4 s on one shared H100.", "rev-vdW-DF2 relaxation of a slab in our DFT code, 5 runs (147 atoms): 308 to 873 s each on 16 vCPUs (AMD EPYC, Intel Xeon).", "rev-vdW-DF2 single point on a slab in our DFT code, with a search for lower electronic states, 4 runs (147 to 158 atoms): 39 to 538 s each on 16 vCPUs (AMD EPYC, Intel Xeon).", "a search for a fragment's poses with the learned potential PET-MAD (98 atoms): 548 s on 16 vCPUs (AMD EPYC).", "a search for a step's saddles with the learned potential PET-MAD, 2 runs (98 to 158 atoms): 1,046 to 4,554 s each on 16 vCPUs (AMD EPYC).", "a search for a fragment's poses among spectators with the learned potential PET-MAD (158 atoms): 4,449 s on 16 vCPUs (Intel Xeon).", "rev-vdW-DF2 search for a saddle and its ends in our DFT code, with the learned potential PET-MAD choosing the steps (158 atoms): 6,351 s on 16 vCPUs (Intel Xeon).", "r²SCAN+rVV10 single point on a slab in our DFT code, with a search for lower electronic states, 2 runs (147 to 158 atoms): 220 to 822 s each on 16 vCPUs (AMD EPYC, Intel Xeon).", "optB88-vdW single point on a slab in our DFT code, with a search for lower electronic states, 2 runs (147 to 158 atoms): 89 to 375 s each on 16 vCPUs (AMD EPYC, Intel Xeon).", "RPBE single point on a slab in our DFT code, with a search for lower electronic states, 2 runs (147 to 158 atoms): 68 to 86 s each on 16 vCPUs (AMD EPYC, Intel Xeon).", "rev-vdW-DF2 force constants of an adsorbate by finite differences in our DFT code, 2 runs (158 atoms): 880 to 915 s each on 16 vCPUs (Intel Xeon)."]}